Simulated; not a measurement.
{"formula": "BaTe3", "space_group": "P-42_1m", "property": "point defect", "of": {"defect": "Se on Te's site", "site": ["Te", "4e", 0.2001, 0.7001, 0.4961]}, "method": {"name": "r²SCAN+rVV10 supercell at one k-point, searched from several starting structures in PBEsol, corrected for its size, and set against HSE06's band edges", "program": "VASP 6.6.1, with our DFT code for the band edges and the permittivity, and pydefect 0.10.1 for the correction", "known_error": "This sort of defect wasn't checked systematically, but donors' levels deeper than 0.1 eV were 0.4 eV from measured ones on average, and anion vacancies' 0.6 eV; formation energies were 0.5 eV off for Schottky and Frenkel pairs, nearly all in halides, and a like calculation of neutral oxygen vacancies was 0.8 eV off."}, "notes": ["Charges from +2 to −2 were calculated, in a supercell of 48 atoms whose images lie 11.3 Å apart. There, at one mean-value k-point, away from Γ, VASP relaxed 17 defect structures with PBEsol, and then, with r²SCAN+rVV10, the best at each charge that the defect held. A relaxation stops, often at its first step in the second functional, once it is predicted to gain under 4 meV more in the first or 8 meV in the second, and that gain is counted. One that runs out of steps may have up to 50 meV left. The size correction (after Kumagai and Oba) uses a static permittivity of 20 to 25 by axis. Of two sites it is on the one that is lowest at a charge of 0, by 0.35 eV in PBEsol. Its other charges were started only there, and on another site its levels may differ.", "The remaining notes are on the crystal's structure and ground state.", "Without spin–orbit coupling, a narrow gap in r²SCAN+rVV10 of a compound of Sb, Te, Hg or Tl can be too wide as well as too narrow."], "caution": "Some of these results are doubtful; see the notes after them.", "structure": {"cell": {"a": 7.967, "c": 4.415}, "sites": [["Ba", "2a", 0, 0, 0], ["Te", "2c", 0, 0.5, 0.1175], ["Te", "4e", 0.2001, 0.7001, 0.4961]], "relaxed_in": "r²SCAN+rVV10", "starting_structure": "a calculated one from the Materials Project"}, "values": {"host_band_gap_eV": 1.5, "stable_charges": [0], "transition_levels": [], "formation_energy_with_fermi_level_at_valence_band_top_eV": {"0": 0.16, "-1": 1.9, "-2": 3.54}, "formation_energy_with_fermi_level_in_mid_gap_eV": 0.16, "growth_for_these_energies": {"favours_the_defect": "most", "chemical_potentials_from_elements_at_0_K_eV": {"Se": -0.45, "Te": 0.0}, "in_equilibrium_with": ["elemental Te", "solid BaSe from the Materials Project"]}}, "ground_state": {"method": "r²SCAN+rVV10", "program": "our DFT code", "energy_above_hull_meV_per_atom": 0, "magnetic_order": "none"}, "notes_on_the_results": {"notes": ["Aligned by the mean electrostatic potential, HSE06's valence-band top lies 0.26 eV below r²SCAN+rVV10's, and its conduction-band bottom 0.19 eV above r²SCAN+rVV10's, whose gap is 1.05 eV with the supercell's settings. These values leave out spin–orbit coupling, which narrows the ground state's gap by 0.10 eV. Unless it is said below, a deep level stays put while those edges move, so its depth changes by that edge's shift.", "The defect is neutral at every Fermi level, with no level in the gap. No negative state was found to be stable in the gap (though the crossing (0/−1) lies only 0.24 eV inside the conduction band).", "At a charge of 0, it has 1 Te at 2.61 Å, where Te had 1 Te at 2.81 Å.", "At a charge of −1 and −2, where it isn't stable, the last carriers may be the band's own, which only so small a cell holds near the defect. An electron that might trap itself beside it wasn't sought. Only the nearest neighbours are listed, so longer bonds may be left out."]}, "run_times": {"this_property": ["Our DFT code, r²SCAN single point, 2 runs (8 atoms): 7 s (45 k-points) and 15 s (160 k-points) on 4 vCPUs (AMD EPYC).", "Our DFT code, r²SCAN single point with band energies, 5 runs (8 atoms): from 9 s (45 k-points, bands at 13 k-points) to 17 s (45 k-points, bands at 41 k-points) on 4 vCPUs, summing to 69 s.", "Our DFT code, HSE06 single point with band energies (8 atoms, 54 k-points, bands at 6 k-points): 2.2 min on 16 vCPUs (AMD EPYC).", "Our DFT code, r²SCAN DFPT Γ-point phonons, permittivity and Born charges with their ground state (8 atoms, 80 k-points, further k-points of its own for the field's response): 3.0 min on 4 vCPUs (Intel Xeon 6975P-C).", "pydefect, finite-size charge corrections, 15 runs: 2 to 3 s each on 4 vCPUs (AMD EPYC), summing to 40 s.", "Its runs, timed or not, include those on the perfect crystal, and any on an element, but not those behind its hull of competing phases."]}}